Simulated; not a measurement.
{"formula": "CoO2", "space_group": "C2/m", "property": "magnetic ordering temperature, exchange couplings and magnons", "method": {"name": "r²SCAN+U+rVV10 (U = 2.3 eV on Co) fit to collinear orders' energies, with a classical Monte Carlo", "program": "The DFT code and UppASD 6.0.2", "known_error": "On oxides and fluorides with a U it was mostly too low, and came within a quarter of the measured ordering temperature for 7 of 9 in our first test but only 1 of 11 in a second, where it gave 0.1 to 2 times the measured one, and it was far too high for a ferromagnetic iodide."}, "notes": ["These values belong to the calculated collinear order, which may well not be the real one, and another order would have others.", "The couplings are from the energies of collinear orders, with the relaxed crystal held. 15 runs were made, in cells of up to 24 atoms. The k-meshes have 40 to 96 points.", "The Curie–Weiss temperature is much rougher than an ordering temperature, and can have the wrong sign where couplings compete.", "A coupling's neighbours are the number of such pairs that an atom of its first site has, on average.", "With the same couplings, quantum spins S would have mean-field and Curie–Weiss temperatures (S + 1)/S times as large as these classical ones.", "With a U the couplings and magnons may still be too strong. Classical spins order too low, which can hide that in the temperature.", "An element's sites are numbered as they come in the structure.", "The remaining notes are on the crystal's structure and ground state.", "In our tests on oxides, the gap in r²SCAN with a U missed measured ones by 0.5 eV on average, and was about as often too wide as too narrow.", "r²SCAN+U+rVV10 can choose the wrong magnetic order, or give one to a crystal that really has none.", "With a U, an order of the d orbitals can distort a crystal far more than it really does."], "caution": "Some of these results are doubtful; see the notes after them.", "values": {"neel_temperature_K": null, "mean_field_temperature_K": null, "curie_weiss_temperature_K": -93, "model_keeps_the_order": null, "magnon_bandwidth_meV": null, "mean_spins_with_what_they_induce_μB": {"Co1": 1.0, "Co2": 1.0}, "chief_couplings": [{"pair": "Co1–Co1", "distance_Å": 2.78, "neighbours": 2, "spins": "parallel", "J_meV": -1.08}, {"pair": "Co1–Co1", "distance_Å": 2.82, "neighbours": 4, "spins": "opposed", "J_meV": -5.17}, {"pair": "Co1–Co1", "distance_Å": 4.9, "neighbours": 2, "spins": "parallel", "J_meV": -0.48}, {"pair": "Co2–Co2", "distance_Å": 2.78, "neighbours": 2, "spins": "parallel", "J_meV": -1.77}, {"pair": "Co2–Co2", "distance_Å": 2.82, "neighbours": 4, "spins": "opposed", "J_meV": -5.54}, {"pair": "Co1–Co2", "distance_Å": 4.64, "neighbours": 6, "spins": "half opposed", "J_meV": 0.11}]}, "structure": {"cell": {"a": 4.896, "b": 2.781, "c": 8.855, "beta": 101.05}, "sites": [["Co", "2a", 0, 0, 0], ["Co", "2d", 0, 0.5, 0.5], ["O", "4i", 0.1302, 0, 0.3929], ["O", "4i", 0.2955, 0, 0.8929]], "relaxed_in": "r²SCAN+U+rVV10 (U = 2.3 eV on Co)", "starting_structure": "a calculated one from the Materials Project"}, "ground_state": {"method": "r²SCAN+U+rVV10", "program": "dft", "energy_above_hull_meV_per_atom": 200, "magnetic_order": "antiferromagnetic"}, "notes_on_the_results": {"notes": ["They are fitted to E = −Σ J e·e over pairs of unit vectors, so a positive J favours parallel spins. There are 7 couplings, out to 4.9 Å, which take in those of longer bonds. The fit has no separate term for 3 bonds within that reach, the shortest at 4.84 Å, so their couplings are either missing or taken in by others. The model lacks a coupling between spins two steps apart along a row of neighbours, at 5.6 Å, which no order in a merely doubled cell can show. The fit misses the energies by 0.06 meV per spin, where those energies span 22 meV per spin.", "All of one atom's couplings add up to: Co1 +17.6, Co2 +18.6 meV. In such a sum each counts as positive where it favours this order. In the model, parallel spins lie 21 meV per spin above this order, with the structure held.", "Cooled in UppASD, the model ends in another collinear order, 0.11 meV per spin below this order. That gain is 1.2% of the cooled state's energy. In that state the Co1–Co2 pairs at 4.64 Å that are opposed in this order have a mean cosine of +0.33, and the Co1–Co2 pairs at 4.64 Å that are parallel in this order have a mean cosine of +0.33. The gain is under twice what the fit misses its own energies by, so it doesn't show which state is really lower.", "In a classical Monte Carlo (UppASD) the cooled state orders at 33 K, against 72 K in mean field. Since that state isn't the collinear order that was calculated, neither of its temperatures is given as a value. In one direction its order has next to no stiffness, since its layers or chains are hardly coupled or since couplings cancel, and a lone layer or chain of such spins never quite orders. So the Monte Carlo's figure is only an estimate: the temperature at which the order spreads across the finite sample that was simulated, or across one of its layers. Whether and where the real crystal orders would depend on its anisotropy and on quantum fluctuations, which are left out.", "The remaining notes are on the crystal's structure and ground state.", "The crystal's structure is within 0.1 Å of space group R-3m.", "The crystal's relaxation began in space group C2/c with 6 atoms in the primitive cell, and didn't keep that symmetry.", "Another structure of this formula, one from our own calculations in space group Pnnm, lies 85 meV per atom below the crystal.", "Another structure of this formula, in space group C2/m, lies 52 meV per atom below the crystal."]}, "run_times": {"this_property": ["r²SCAN+U+rVV10 single point, 15 runs (spin-polarised): from 8 s (12 atoms, 96 k-points) to 34 s (24 atoms, 48 k-points) on 16 vCPUs, summing to 5.1 min.", "UppASD, classical Heisenberg Monte Carlo temperature scan with the model's ground state (4 spins and 26 couplings per cell, supercells of some thousands of spins): 73 s on 16 vCPUs (AMD EPYC).", "Together these used 1.7 vCPU-hours."]}}